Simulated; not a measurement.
{"formula": "EuUTe4", "space_group": "Imm2", "property": "Bader charges", "method": {"name": "r²SCAN+rVV10, with Bader's analysis of the density", "program": "our DFT code", "known_error": "In our tests on over 100 crystals, our DFT code's and VASP's mean charges of an element differed by 0.01 e in the median, and by about 0.3 e at most, in perchlorates, where our DFT code's match a calculation with all the electrons."}, "notes": ["Sites are numbered by element in the order of the structure's list, and are given only where an element's atoms differ by 0.05 e or more.", "A Bader charge is not an oxidation state: in a salt it's usually smaller, and in an alloy it also counts how the atoms share the space.", "Our own script averages the atoms' charges, and gives any maximum of the density on a bond between two like atoms of a non-metal or metalloid to those atoms.", "Electrons between the atoms, as in an electride, count as an atom's unless the density has a maximum there.", "The values leave out spin–orbit coupling.", "The remaining notes are on the crystal's structure and ground state.", "r²SCAN puts Eu's filled 4f levels too high, which narrows the gap of a compound of divalent Eu or closes it, and its volume can be 5% too small.", "A partly filled 5f shell has several states in r²SCAN, and a calculation can end in one that is up to 0.1 eV per atom above the lowest, with another gap and another ranking of the magnetic orders. In our tests, r²SCAN's volumes for metals with moments on uranium ran from 4% too small to 7% too large.", "DFT can miss strong correlation in the 5f bands of uranium, so the real states at the Fermi level may be quite different.", "r²SCAN+rVV10 can give a metal moments that are too large, or that the real one lacks, and can choose the wrong order."], "caution": "The crystal's structure or ground state is in some doubt; see the notes after the results.", "structure": {"cell": {"a": 4.28, "b": 6.102, "c": 14.504}, "sites": [["Eu", "2a", 0, 0, 0], ["U", "2a", 0, 0, 0.2804], ["Te", "2b", 0, 0.5, 0.3403], ["Te", "2b", 0, 0.5, 0.932], ["Te", "4d", 0, 0.2537, 0.6495]], "relaxed_in": "r²SCAN+rVV10", "starting_structure": "a calculated one, made by putting other elements into a structure from the Materials Project or the Crystallography Open Database and relaxing it with the learned potential PET-OMat"}, "values": {"mean_charges_e": {"Eu": 1.46, "U": 1.73, "Te": -0.8}, "charges_of_unlike_sites_e": {"Te1": -0.95, "Te2": -0.97, "Te3": -0.63}, "mean_basin_volumes_Å3": {"Eu": 20.1, "U": 22.0, "Te": 36.8}}, "ground_state": {"method": "r²SCAN+rVV10", "program": "our DFT code", "energy_above_hull_meV_per_atom": 23, "magnetic_order": "antiferromagnetic", "kind_of_order_is_decided_in_this_method": false}, "notes_on_the_results": {"notes": ["The remaining notes are on the crystal's structure and ground state.", "Another structure of this formula, one built by analogy with a form of BaUTe₄, in space group C2/m, lies 10 meV per atom below the crystal.", "The ground state's moments on uranium are the spins alone, without the orbital moments that spin–orbit coupling brings. The real moments on uranium, and their order, may be quite different, and in many such metals they vanish.", "The magnetic order is undecided, since the lowest states are too close to rank with confidence.", "Spin–orbit coupling takes the ground state's density of states at the Fermi level from 0.83 to 1.05 per eV per atom. So large a change may come from a sharp peak, and is then unreliable."]}, "run_times": {"this_property": ["Our DFT code, r²SCAN+rVV10 single point with Bader charges (12 atoms, 240 k-points, spin-polarised): 3.8 min on 16 vCPUs (Intel Xeon)."]}}